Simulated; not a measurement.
{"material": "amorphous SiO₂/largely crystalline HfO₂ with an oxide layer of 75% P and 25% Ta", "family": "dipole layers between amorphous silica and largely crystalline hafnia", "design": {"dopant": "Ta", "codopant": "P", "share": 75}, "added_cations_1e14_per_cm2": {"P": 5.44, "Ta": 1.81}, "method": "Learned potentials made this structure. NEP89 quenched the two films, and PET-MAD relaxed them, and then, with every mass set to 25 u, melted the middle of the stack at 5000 K, held it at 3200 K for 4.5 ps, cooled it to 1400 K in 9 ps and then to 100 K, and relaxed it. r²SCAN at 500 eV (PAW, Γ point, dipole correction) then relaxed it for up to 12 steps, towards 0.12 eV/Å. Atoms tagged 0 stayed where the potentials put them, and those tagged 2 moved as one body. The undoped stacks' and crystalline oxides' values were calculated beforehand in the DFT code, with the same PAW files. A threshold shift is the vacuum step of a blank, which is the same stack with a layer of HfO₂, less this stack's. In trials with P alone, no chain of bonds joined the silica to the hafnia in 3 of 16 cells. The shift of such a cell is that of two separate faces with the oxide between them, and not of a bonded gate stack.", "check_against_measurements": "This method missed its check: for six elements, differences between mean shifts were 0.32 V off, where 0.25 was allowed and predicting no change gives 0.44. That supports a large change's direction, and not its size. The other quantities are unchecked.", "limits": "There is no silicon channel, gate metal or fixed charge, and the layer was put at the interface by hand. The potentials have no explicit long-range electrostatics. PET-MAD's energies favour large dipoles more than r²SCAN's do, so it probably exaggerates differences between layers. The slab's free faces can set its gap. The melt's height is fixed by an assumed volume for each oxide, which the added thickness mostly repeats.", "note": "This is one small glass. Its step scatters from glass to glass by 0.6 to 1.2 V, depending on the layer, so only the mean of many is a prediction. A state's shares are as the DFT code divides it among the atoms, and another division would give other shares.", "zero_of_the_shifts": "The blank only adds HfO₂ to HfO₂, which should shift nothing, yet its vacuum step lies 0.26 ± 0.05 V from that of the stack with no layer, for an unknown cause. So the zero of these shifts is unsure by about that much, and those from the blank were mostly more negative than the measured ones.", "r2SCAN": {"vacuum_step_hafnia_less_silica_eV": 2.723, "slab_gap_eV": 1.433, "highest_filled_state_shares": {"O": 0.95, "Si": 0.0, "Hf": 0.05, "P": 0.0, "Ta": 0.0}, "lowest_empty_state_shares": {"O": 0.64, "Si": 0.36, "Hf": 0.0, "P": 0.0, "Ta": 0.0}, "threshold_shift_V": -3.497, "largest_force_left_eV_per_angstrom": 0.112, "dopants": {"P": {"effective_coordination_number": 3.84, "oxygen_bond_angstrom": 1.536, "share_of_its_oxygens_on_Si": 0.09, "share_of_its_oxygens_on_Hf": 0.64}, "Ta": {"effective_coordination_number": 4.54, "oxygen_bond_angstrom": 1.909, "share_of_its_oxygens_on_Si": 0.0, "share_of_its_oxygens_on_Hf": 0.8}}, "Si_O_Si_bridges": 46, "oxygens_on_one_Si": 3, "O_O_bonds": 0}, "structure_from_the_learned_potentials": {"cell_angstrom": [10.5, 10.5, 30.0], "elements": "O O O O O O Si O O O O Si O Si O O O O O O Si Si O O O Si O O Si Si O O Si O O O Si Si O O O Si O Si O Si O O O O O Si Si Si O O Si Si O Si O Si O Si O O O Si O O O Si O O O Hf O O O Hf Hf Hf O O O Hf Hf O O O O O O O O O O O Hf O O Hf O Hf O Hf O O Hf Hf O O Hf O O Hf Hf Hf O O O O O Hf Hf Hf O O O O O O Hf O O O Hf Hf O O Hf Hf O O P O O O O O Ta O O P P O O P O P O P O O Ta O O O O O O O", "tags": "1000110101101101010001000110101111010011010010111001100011011011001000101211222212112122121222211111122121122121211221122221211112122112111222121111111111111111111111111111", "positions_angstrom": [[0.507, 5.117, 12.744], [0.661, 9.747, 8.06], [6.392, 0.08, 5.795], [7.056, 6.276, 7.685], [7.934, 10.316, 10.426], [6.679, 4.075, 9.394], [3.548, 4.322, 8.307], [9.886, 2.141, 16.455], [1.014, 5.761, 5.437], [1.611, 9.019, 10.361], [5.934, 8.877, 13.021], [2.032, 4.522, 5.736], [5.199, 6.673, 11.415], [6.33, 10.261, 9.603], [0.21, 8.219, 5.942], [8.779, 1.988, 9.333], [8.786, 9.761, 6.785], [3.811, 5.394, 9.482], [6.623, 9.384, 8.209], [3.448, 2.837, 8.954], [7.683, 5.137, 8.616], [5.961, 8.1, 11.59], [4.848, 4.446, 7.338], [6.923, 8.059, 5.86], [3.56, 4.6, 5.084], [10.056, 6.625, 9.355], [5.044, 3.862, 11.269], [0.083, 6.417, 7.848], [1.57, 10.251, 9.317], [8.781, 2.547, 7.809], [7.532, 7.849, 11.255], [2.918, 5.464, 11.877], [1.022, 8.997, 11.888], [2.04, 1.803, 19.121], [0.452, 0.403, 5.682], [1.388, 2.621, 12.546], [10.4, 6.648, 6.238], [6.131, 1.59, 6.362], [9.706, 1.312, 11.822], [6.265, 9.897, 15.351], [1.228, 3.154, 5.287], [0.641, 3.724, 13.566], [7.602, 1.926, 6.922], [0.953, 1.858, 6.248], [0.726, 6.287, 10.416], [5.069, 4.354, 5.731], [9.445, 8.152, 9.493], [5.466, 9.243, 10.507], [7.383, 2.459, 11.466], [2.431, 1.623, 6.858], [10.278, 2.245, 7.302], [0.855, 1.294, 11.792], [8.491, 1.468, 10.818], [3.51, 1.493, 8.05], [5.62, 2.829, 5.411], [5.017, 1.381, 7.516], [8.744, 8.778, 10.794], [6.171, 2.966, 10.476], [8.871, 6.285, 5.752], [4.29, 5.339, 11.035], [1.086, 1.074, 10.177], [7.275, 6.494, 6.093], [8.747, 5.713, 9.683], [1.425, 6.115, 11.888], [2.263, 4.556, 7.348], [8.531, 4.134, 7.677], [5.917, 1.352, 9.852], [10.399, 9.663, 6.614], [6.222, 5.468, 5.338], [3.064, 0.186, 8.859], [1.518, 7.615, 12.544], [7.186, 9.444, 6.674], [2.318, 9.344, 19.859], [3.962, 10.152, 24.904], [3.963, 6.637, 21.245], [9.042, 7.772, 20.806], [9.198, 2.506, 22.902], [7.458, 7.712, 24.858], [7.464, 10.155, 24.906], [5.709, 3.753, 24.486], [5.592, 2.322, 20.73], [7.461, 1.095, 23.381], [7.088, 3.742, 20.319], [4.939, 8.96, 19.657], [3.959, 2.459, 24.853], [8.844, 1.594, 14.766], [3.964, 6.34, 23.38], [9.211, 10.476, 23.092], [4.501, 3.13, 18.933], [3.958, 4.903, 24.912], [10.305, 7.788, 16.498], [2.204, 2.499, 22.901], [0.464, 4.899, 24.916], [9.206, 7.753, 22.9], [5.713, 10.476, 23.089], [7.511, 6.46, 21.382], [0.252, 3.658, 20.867], [8.795, 1.176, 19.167], [2.299, 2.896, 20.858], [9.066, 6.384, 19.338], [0.491, 6.586, 21.156], [5.714, 9.005, 24.478], [5.707, 2.503, 22.898], [3.448, 2.015, 17.555], [7.459, 4.904, 24.916], [8.845, 2.693, 20.649], [9.139, 3.861, 18.944], [0.454, 2.457, 24.856], [9.208, 3.754, 24.49], [5.934, 7.678, 20.805], [5.713, 5.224, 23.096], [3.852, 1.387, 21.264], [7.461, 6.343, 23.386], [2.2, 4.791, 19.789], [7.187, 2.731, 15.056], [2.215, 9.002, 24.479], [0.465, 6.337, 23.383], [7.299, 8.23, 16.613], [3.007, 4.076, 16.859], [2.22, 7.748, 22.894], [7.454, 2.461, 24.859], [3.968, 7.71, 24.852], [9.212, 5.227, 23.104], [2.23, 7.408, 20.465], [3.961, 1.09, 23.378], [0.182, 5.085, 19.37], [10.208, 9.271, 20.095], [7.392, 1.439, 21.374], [0.598, 1.14, 21.164], [0.469, 7.708, 24.85], [6.26, 1.015, 19.096], [2.212, 5.221, 23.093], [9.212, 9.006, 24.484], [3.433, 6.957, 18.838], [2.221, 8.525, 17.042], [0.462, 10.148, 24.909], [7.567, 5.149, 18.652], [4.188, 5.078, 19.575], [4.141, 3.935, 21.224], [2.209, 10.473, 23.09], [0.46, 1.089, 23.383], [2.21, 3.753, 24.486], [9.718, 3.066, 13.85], [5.714, 7.752, 22.894], [6.534, 2.601, 16.436], [7.811, 8.217, 14.576], [7.775, 9.701, 17.968], [1.417, 10.443, 12.52], [0.581, 4.493, 17.372], [0.996, 6.986, 18.584], [0.911, 0.081, 19.615], [3.847, 0.093, 17.698], [5.358, 8.098, 16.989], [0.446, 1.015, 16.424], [6.982, 9.437, 14.121], [7.842, 0.076, 13.529], [0.387, 0.158, 17.712], [1.712, 4.695, 16.399], [7.608, 6.431, 17.112], [1.112, 7.472, 17.096], [6.753, 3.804, 17.305], [7.558, 0.64, 18.438], [1.858, 6.255, 16.224], [10.406, 0.239, 15.184], [4.006, 8.756, 18.058], [1.856, 1.557, 16.255], [7.459, 1.385, 16.978], [5.103, 2.178, 16.318], [1.417, 4.128, 14.947], [7.466, 8.901, 20.644], [5.923, 6.123, 19.383], [9.88, 9.02, 11.875]]}, "structure_after_r2SCAN": {"cell_angstrom": [10.5, 10.5, 30.0], "elements": "O O O O O O Si O O O O Si O Si O O O O O O Si Si O O O Si O O Si Si O O Si O O O Si Si O O O Si O Si O Si O O O O O Si Si Si O O Si Si O Si O Si O Si O O O Si O O O Si O O O Hf O O O Hf Hf Hf O O O Hf Hf O O O O O O O O O O O Hf O O Hf O Hf O Hf O O Hf Hf O O Hf O O Hf Hf Hf O O O O O Hf Hf Hf O O O O O O Hf O O O Hf Hf O O Hf Hf O O P O O O O O Ta O O P P O O P O P O P O O Ta O O O O O O O", "tags": "1000110101101101010001000110101111010011010010111001100011011011001000101211222212112122121222211111122121122121211221122221211112122112111222121111111111111111111111111111", "positions_angstrom": [[0.362, 5.014, 12.708], [0.661, 9.747, 8.06], [6.392, 0.08, 5.795], [7.056, 6.276, 7.685], [7.85, 10.269, 10.395], [6.671, 4.065, 9.378], [3.548, 4.322, 8.307], [9.449, 1.885, 16.275], [1.014, 5.761, 5.437], [1.575, 8.966, 10.364], [5.563, 8.806, 12.857], [2.032, 4.522, 5.736], [5.103, 6.594, 11.316], [6.264, 10.236, 9.596], [0.21, 8.219, 5.942], [8.752, 1.941, 9.306], [8.786, 9.761, 6.785], [3.733, 5.393, 9.468], [6.623, 9.384, 8.209], [3.448, 2.837, 8.954], [7.683, 5.137, 8.616], [5.796, 8.044, 11.48], [4.848, 4.446, 7.338], [6.923, 8.059, 5.86], [3.56, 4.6, 5.084], [10.04, 6.619, 9.364], [4.972, 3.81, 11.21], [0.083, 6.417, 7.848], [1.572, 10.218, 9.344], [8.781, 2.547, 7.809], [7.39, 7.835, 11.194], [2.822, 5.354, 11.863], [0.953, 8.899, 11.898], [1.432, 1.415, 18.836], [0.452, 0.403, 5.682], [1.189, 2.54, 12.515], [10.4, 6.648, 6.238], [6.131, 1.59, 6.362], [9.61, 1.119, 11.763], [5.785, 9.722, 15.189], [1.228, 3.154, 5.287], [0.34, 3.585, 13.512], [7.602, 1.926, 6.922], [0.953, 1.858, 6.248], [0.694, 6.242, 10.412], [5.069, 4.354, 5.731], [9.372, 8.126, 9.471], [5.338, 9.181, 10.365], [7.35, 2.431, 11.428], [2.431, 1.623, 6.858], [10.278, 2.245, 7.302], [0.751, 1.178, 11.811], [8.419, 1.404, 10.784], [3.51, 1.493, 8.05], [5.62, 2.829, 5.411], [5.017, 1.381, 7.516], [8.648, 8.719, 10.793], [6.138, 2.949, 10.459], [8.871, 6.285, 5.752], [4.192, 5.274, 11.027], [1.066, 1.022, 10.192], [7.275, 6.494, 6.093], [8.74, 5.692, 9.684], [1.331, 6.009, 11.92], [2.263, 4.556, 7.348], [8.531, 4.134, 7.677], [5.872, 1.331, 9.826], [10.399, 9.663, 6.614], [6.222, 5.468, 5.338], [3.064, 0.186, 8.859], [1.454, 7.517, 12.54], [7.186, 9.444, 6.674], [1.66, 8.905, 19.63], [3.283, 9.66, 24.603], [3.301, 6.174, 20.924], [8.374, 7.384, 20.522], [8.519, 2.013, 22.601], [6.779, 7.22, 24.557], [6.785, 9.662, 24.605], [5.03, 3.261, 24.185], [4.947, 1.872, 20.442], [6.782, 0.602, 23.08], [6.457, 3.3, 20.074], [4.278, 8.534, 19.405], [3.281, 1.967, 24.552], [8.379, 1.522, 14.634], [3.285, 5.847, 23.079], [8.532, 9.983, 22.791], [3.977, 2.644, 18.627], [3.28, 4.41, 24.611], [9.673, 7.473, 16.247], [1.525, 2.007, 22.6], [-0.214, 4.407, 24.615], [8.527, 7.261, 22.6], [5.034, 9.984, 22.788], [6.849, 5.989, 21.048], [-0.402, 3.222, 20.615], [8.234, 0.811, 18.848], [1.648, 2.484, 20.606], [8.427, 6.008, 19.045], [-0.192, 6.152, 20.87], [5.035, 8.512, 24.177], [5.028, 2.01, 22.597], [2.91, 1.553, 17.337], [6.78, 4.412, 24.615], [8.195, 2.254, 20.4], [8.494, 3.469, 18.69], [-0.224, 1.965, 24.556], [8.529, 3.262, 24.19], [5.252, 7.179, 20.524], [5.034, 4.731, 22.795], [3.196, 0.943, 20.954], [6.782, 5.85, 23.085], [1.523, 4.451, 19.588], [6.624, 2.536, 14.778], [1.536, 8.509, 24.178], [-0.214, 5.844, 23.082], [6.775, 7.834, 16.385], [2.544, 3.932, 16.927], [1.541, 7.256, 22.593], [6.775, 1.969, 24.558], [3.289, 7.218, 24.551], [8.534, 4.735, 22.803], [1.58, 6.951, 20.21], [3.282, 0.598, 23.078], [-0.483, 4.69, 19.167], [9.529, 8.864, 19.73], [6.746, 0.964, 21.056], [-0.061, 0.684, 20.867], [-0.209, 7.215, 24.549], [5.686, 0.629, 18.714], [1.534, 4.729, 22.792], [8.533, 8.514, 24.183], [2.781, 6.56, 18.502], [1.574, 8.22, 16.823], [-0.216, 9.656, 24.608], [6.924, 4.756, 18.478], [3.477, 4.608, 19.134], [3.485, 3.486, 20.831], [1.53, 9.981, 22.789], [-0.219, 0.597, 23.082], [1.532, 3.261, 24.185], [9.378, 2.973, 13.677], [5.035, 7.26, 22.593], [5.93, 2.306, 16.143], [7.384, 8.054, 14.373], [7.255, 9.374, 17.621], [1.328, 10.34, 12.529], [0.04, 4.14, 17.172], [0.336, 6.631, 18.339], [0.281, -0.349, 19.335], [3.266, -0.324, 17.452], [4.803, 7.756, 16.686], [-0.043, 0.7, 16.16], [6.584, 9.318, 14.013], [7.444, -0.049, 13.4], [-0.148, -0.211, 17.379], [1.24, 4.44, 16.334], [6.985, 6.044, 16.884], [0.466, 7.169, 16.887], [6.085, 3.483, 17.05], [7.007, 0.3, 18.1], [1.246, 5.968, 16.012], [9.878, 0.042, 14.872], [3.422, 8.312, 17.797], [1.365, 1.231, 15.952], [6.951, 1.131, 16.647], [4.517, 1.83, 15.973], [1.148, 3.801, 14.886], [6.768, 8.424, 20.286], [5.204, 5.66, 19.076], [9.808, 8.885, 11.853]]}, "run_times": ["melt and quench of 2 cells with the learned potential PET-MAD, 64 runs (172 atoms): 2,113 to 5,304 s each on 4 vCPUs (AMD EPYC, Intel Xeon).", "r²SCAN relaxation, 128 runs (172 atoms): 117 to 1,075 s each on 16 vCPUs (AMD EPYC, Intel Xeon).", "HSE06 single point, 4 runs (172 atoms): 440 to 732 s each on 16 vCPUs (AMD EPYC, Intel Xeon)."]}